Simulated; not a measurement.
{"formula": "La3CoWO6S3", "space_group": "P6_3/m", "property": "self-trapping of a carrier as a small polaron", "of": {"carrier": "electron"}, "method": {"name": "r²SCAN supercell at one k-point, searched from several distortions in PBEsol, with the carrier's self-interaction avoided by taking its energy from an orbital of the distorted, neutral cell and its forces from a run with a twentieth of it, and corrected for the cell's size", "program": "VASP 6.6.1, with our DFT code for the permittivities, and pydefect 0.10.1 for the correction", "known_error": "In 34 cases in oxides and halides, of which only three were free holes, it agreed with measurement on whether a carrier traps itself."}, "notes": ["The supercell has 84 atoms, and its images lie 10.9 Å apart. In that cell, at one mean-value k-point, away from Γ, VASP relaxed two starting distortions with PBEsol, and then with r²SCAN the two lowest that stayed localised. In r²SCAN, at that k-point, the undistorted cell's lowest empty orbital is 62% on Co, 22% on S and 10% on La, counting only what lies within spheres about the atoms, which would miss much of it if it is s-like. The electron's level is the energy of the lowest empty orbital of the distorted, neutral cell.", "The values leave out spin–orbit coupling.", "The remaining notes are on the crystal's structure and ground state.", "The gap in r²SCAN is typically 20 to 30% too narrow, by our tests."], "structure": {"cell": {"a": 9.385, "c": 5.539}, "sites": [["La", "6h", 0.4055, 0.09, 0.25], ["Co", "2b", 0, 0, 0], ["W", "2c", "1/3", "2/3", 0.25], ["O", "12i", 0.1626, 0.5265, 0.0259], ["S", "6h", 0.0441, 0.8318, 0.25]], "relaxed_in": "r²SCAN", "starting_structure": "a calculated one from the Alexandria database"}, "values": {"trapping_energy_eV": null}, "ground_state": {"method": "r²SCAN", "program": "our DFT code", "energy_above_hull_meV_per_atom": 0, "magnetic_order": "none"}, "notes_on_the_results": {"notes": ["Self-trapping energy: not settled, since an electron can make low-spin Co high-spin, which this method can't follow. In LiCoO₂, it binds one by only 0.3 eV, where HSE06 gives 1.35 (Hoang and Johannes, 2014).", "In the lowest state whose relaxation finished in r²SCAN, the electron traps itself and gains 0.27 eV over a free one at the conduction-band bottom, and its level lies 0.61 eV below that edge. In this small cell the electron is on the verge of spreading out, so these numbers are for the lowest-energy structure in which it stayed localised. The true polaron may be a little wider, with a slightly different energy, and its level's depth is less certain than usual. These numbers, and the structure below, are only for information and may be wrong.", "37% of its orbital is on one Co, with 25% in all on two more Co nearby. The first Co's 6 bonds to S, of 2.29 Å, change by between −0.01 and +0.07 Å.", "These energies already include pydefect's correction for the cell's small size, mostly for the ions' polarisation beyond it. It lowers the electron's energy by 0.17 eV and deepens its level by 0.33 eV, but those parts depend on the supercell. The correction uses a high-frequency permittivity of 6.2 to 8.0 by axis, and a static permittivity of 22 to 25 by axis."]}, "run_times": {"this_property": ["Our DFT code, r²SCAN DFPT Γ-point phonons, permittivity and Born charges with their ground state (28 atoms, 96 k-points, further k-points of its own for the field's response): 2.5 min on 16 vCPUs (AMD EPYC).", "pydefect, finite-size charge corrections, 5 runs: 3 to 6 s each on 4 vCPUs, summing to 23 s."]}}